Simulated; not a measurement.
{"formula": "PtCuAg", "space_group": "I4mm", "property": "orbital make-up of the electronic states", "method": {"name": "r²SCAN, with Löwdin's projections of the states", "program": "our DFT code", "known_error": "In our tests on 61 crystals, our DFT code and VASP agreed within 0.05 eV on a centre and 1 point on a share nine times in ten, but another choice of orbitals often changes a share by 10 to 60% of itself, and typically moves a centre by 0.1 eV, or by 0.3 for an early metal's d and 0.7 for a metal's p."}, "notes": ["Our DFT code projects the states on free atoms' orbitals, made orthogonal by Löwdin's method, and our own script averages over energy, so counts and shares are approximate.", "A shell's centre is the mean energy of the middle 80% of its filled states, over all its element's atoms, and its marks are the means around their 10% and 90% points. Its count includes its share of the bonds, so a formally empty shell has one too.", "Energies are from the Fermi level, and states are counted down to −12 eV. A shell may have gaps between its marks, so its centre is a mean and needn't be a level. Weight in a distant band can pull a mark far out, and the centre too.", "Densities of states are of both spins, and are converged to about 5%, except beside narrow peaks and in dips. Those at the Fermi level are averaged over about 0.1 eV, so beside a steep edge they take in its tail.", "These states are calculated without spin–orbit coupling, which would split Pt 5d."], "caution": "Some of these results are doubtful; see the notes after them.", "values": {"filled_shells": {"Pt 5d": {"electrons_per_atom": 9.2, "centre_eV": -2.8, "lower_mark_eV": -5.4, "upper_mark_eV": -0.7}, "Cu 3d": {"electrons_per_atom": 9.8, "centre_eV": -2.42, "lower_mark_eV": -4.3, "upper_mark_eV": -1.1}, "Ag 4d": {"electrons_per_atom": 9.8, "centre_eV": -4.74, "lower_mark_eV": -6.1, "upper_mark_eV": -2.7}}, "states_at_the_fermi_level_per_eV_per_atom": 0.35, "mean_states_per_eV_per_atom_in_ranges_from_the_fermi_level": {"−1.5 to 0 eV": 1.12, "−0.3 to 0 eV": 0.4, "0 to 0.3 eV": 0.34, "0 to 1.5 eV": 0.27}, "shares_at_the_fermi_level_percent": {"Pt 5d": 40, "Cu 3d": 14, "Ag 4d": 5, "the rest": 41}, "states_at_the_fermi_level_per_eV_per_atom_of_its_element": {"Pt 5d": 0.43, "Cu 3d": 0.15, "Ag 4d": 0.058}}, "structure": {"cell": {"a": 2.811, "c": 11.101}, "sites": [["Pt", "2a", 0, 0, 0], ["Cu", "2a", 0, 0, 0.3499], ["Ag", "2a", 0, 0, 0.6858]], "relaxed_in": "r²SCAN", "starting_structure": "a calculated one from the Alexandria database"}, "ground_state": {"method": "r²SCAN", "program": "our DFT code", "energy_above_hull_meV_per_atom": 74, "magnetic_order": "none"}, "notes_on_the_results": {"notes": ["Within 1.5 eV of the Fermi level the density of states, per eV and atom and averaged over about 0.1 eV, is highest (1.76) at −1.10 eV. Within 1.5 eV of the Fermi level it is lowest (0.21) at the upper end of that range.", "The rest of the states lies in shells that aren't named, such as most elements' outer s, or in no orbital, as between the atoms. At the Fermi level it is so large that the named shells are a poor description. Most metals' empty p shells aren't projected on, so their neighbours' counts and shares take in part of that weight."]}, "run_times": {"this_property": ["Our DFT code, r²SCAN single point with density of states (3 atoms, 13×13×13 k-mesh, 24×24×24 k-mesh for the density of states): 81 s on 4 vCPUs (Intel Xeon)."]}}